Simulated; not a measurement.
{"formula": "BiTeCl", "space_group": "P6_3mc", "property": "relaxed structure and ground state", "method": {"name": "B3LYP", "program": "dft", "in_general": "The crystal is relaxed with density functional theory in a plane-wave PAW code, using B3LYP, a hybrid functional that was fitted to molecules, with a fifth of exact exchange, with spin. DFT starts from a learned potential's guess (PET-MAD or PET-OMat) where that lies near the starting structure, and from the starting structure too where the guess goes far. A few collinear magnetic orders are tried wherever a moment survives, and the relaxation keeps the starting symmetry unless such an order lowers it. All this is at 0 K, for perfectly ordered crystals, without zero-point energy, spin–orbit coupling, a Hubbard U or long-range dispersion forces. Here r²SCAN relaxes each crystal first and searches its magnetic orders. B3LYP then relaxes it again on a coarser k-mesh, and its energy is corrected to the usual mesh by the change that r²SCAN shows between the two. In HSE06, where we tested it, that leaves an error of about 2 meV per atom in an insulator, and up to 20 in a metal. Where both functionals give a crystal no moments and a gap of over 0.15 eV, and r²SCAN shows that the coarser mesh displaces its structure, that is corrected in the same way.", "caveats": ["Spin–orbit coupling, which is left out, may narrow this gap. In our tests on 266 insulators with bismuth, pooled over methods from PBE and r²SCAN to hybrids and G₀W₀, it took 0.45 eV off the gap in the median, and up to 1.7."]}, "caution": "Some of these results are doubtful; see the notes after them.", "structure": {"cell": {"a": 4.379, "c": 15.042}, "sites": [["Bi", "2b", "1/3", "2/3", 0], ["Te", "2b", "1/3", "2/3", 0.3855], ["Cl", "2a", 0, 0, 0.109]], "relaxed_in": "B3LYP", "starting_structure": "a calculated one from the Materials Project", "before_relaxation": {"space_group": "P6_3mc", "cell": {"a": 4.284, "c": 13.09}, "sites": [["Bi", "2b", "1/3", "2/3", 0], ["Te", "2b", "1/3", "2/3", 0.3668], ["Cl", "2a", 0, 0, 0.126]]}}, "values": {"volume_Å3_per_atom": 41.62, "density_g_per_cm3": 4.95, "formation_energy_eV_per_atom": -0.633, "band_gap_eV": 2.44, "least_direct_gap_eV": 2.61, "magnetic_order": "none"}, "notes_on_the_results": {"notes": ["Relaxed BiTeCl: space group P6_3mc, 6 atoms in the primitive cell, 41.62 Å³ per atom, 4.95 g/cm³", "Neighbours: Bi has 3 Cl at 3.01 Å and 3 Te at 3.06 Å. Te has 3 Bi at 3.06 Å. Cl has 3 Bi at 3.01 Å.", "The strongest bonds, judged by their lengths, form layers, and the shortest contact between those is Te–Cl at 4.87 Å.", "Formation energy: −0.633 eV per atom, from rhombohedral Bi (space group R-3m), trigonal Te (space group P3_121) and Cl₂ molecules.", "Magnetism: no moments.", "r²SCAN had relaxed the crystal to 34.75 Å³ per atom.", "Band gap (B3LYP): 2.44 eV, indirect, from a point near k = (0.08, 0.05, 0) to Γ. At their nearest, the two edges' k-points lie 0.20 Å⁻¹ apart. The least direct gap is 2.61 eV, at Γ. Spin–orbit coupling, which is left out, may narrow this gap. In our tests on 266 insulators with bismuth, pooled over methods from PBE and r²SCAN to hybrids and G₀W₀, it took 0.45 eV off the gap in the median, and up to 1.7. On this structure r²SCAN's gap is 1.76 eV, and its least direct gap is 1.91 eV. Here k is in the reciprocal axes of the conventional cell."], "on_the_method": {"caveats": ["Its layers, chains or molecules are all but unbound in this functional, so its volume probably depends on where the relaxation stopped."]}}, "run_times": {"this_calculation": ["r²SCAN single point, 3 runs (6 atoms): from 8 s (54 k-points, spin-polarised) to 12 s (243 k-points) on 4 vCPUs (AMD EPYC), summing to 28 s.", "r²SCAN relaxation, 2 runs (6 atoms): 12 s (54 k-points, 7 steps) and 16 s (243 k-points, 4 steps) on 4 vCPUs (AMD EPYC).", "B3LYP relaxation, 2 runs (6 atoms, 50 k-points): 45 s (2 steps) and 47 s (10 steps) on 16 vCPUs (AMD EPYC).", "r²SCAN single point with band energies, 3 runs (6 atoms, 54 k-points): from 6 s (bands at 13 k-points) to 14 s (bands at 47 k-points) on 4 vCPUs (AMD EPYC), summing to 28 s.", "B3LYP single point with band energies (6 atoms, 54 k-points, bands at 1 k-point): 17 s on 16 vCPUs (AMD EPYC).", "Together these used 35 vCPU-minutes."]}}